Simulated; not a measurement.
{"formula": "Mn3GeC", "space_group": "Pm-3m", "property": "magnetic ground state among collinear orders", "method": {"name": "r²SCAN", "program": "dft", "known_error": "On metals of V to Ni other than oxides and halides in our tests, it told rightly whether a magnet has a net moment or is an antiferromagnet in 82 of 96, made strong magnets' net moments 14% too large on average, and gave moments to 13 of 22 that have no magnetic order. Its competing phases and elements may have used any of our builds. Put on one zero, their energies agreed within 0.13 meV per atom in nine of ten, but about one magnetic run in fifty ended in another state."}, "notes": ["The moments are spins alone, and a site's is that within a sphere whose radius is about 0.4 of its atom's shortest bond.", "A real form can lie above another if it is made at high pressure or temperature. DFT can also misrank two forms, as r²SCAN puts rutile above anatase, and hcp Co above bcc.", "r²SCAN can give a metal moments that are too large, or that the real one lacks, and can choose the wrong order."], "caution": "Some of these results are doubtful; see the notes after them.", "values": {"magnetic_order": "antiferromagnetic", "kind_of_order_is_decided_in_this_method": true, "net_moment_μB_per_formula_unit": 0.0, "site_moments_μB": {"Mn": [3.0, -3.0], "Ge": [0.03, -0.03]}, "list_of_orders": [{"order": "the ground state's order (spins opposed in half of the Mn–Mn pairs at 2.86 Å and all of the bridged Mn–Mn pairs at 4.04 Å)", "energy_meV_per_magnetic_atom": -43}, {"order": "spins opposed in 2/3 of the Mn–Mn pairs at 2.86 Å and none of the bridged Mn–Mn pairs at 4.04 Å", "energy_meV_per_magnetic_atom": -32}, {"order": "spins opposed in 2/3 of the Mn–Mn pairs at 2.86 Å and 1/3 of the bridged Mn–Mn pairs at 4.04 Å", "energy_meV_per_magnetic_atom": -9.6}, {"order": "parallel spins", "energy_meV_per_magnetic_atom": 0}]}, "structure": {"cell": {"a": 3.998}, "sites": [["Mn", "3c", 0, 0.5, 0.5], ["Ge", "1a", 0, 0, 0], ["C", "1b", 0.5, 0.5, 0.5]], "relaxed_in": "r²SCAN", "starting_structure": "a calculated one from the Materials Project"}, "ground_state": {"method": "r²SCAN", "program": "dft", "energy_above_hull_meV_per_atom": 53}, "notes_on_the_results": {"notes": ["By their coarse meshes of k-points, the list's energies can be several meV off.", "The crystal lies 53 meV per atom above another structure of this formula, one built by analogy with a form of V₃GeC, in space group Cmcm.", "Spins are opposed in half of the Mn–Mn pairs at 2.83 Å and in all at 4.00 Å. The spins form alternating (111) layers, 2.3 Å apart.", "This is the lowest state found from five collinear starts. The list's distances and energies, per Mn, are from rougher runs with fewer k-points, on the structure relaxed from parallel spins. With the two compared states relaxed and with the full k-points, this state lies 57 meV per Mn below parallel spins. The list leaves out further states, from +28 up.", "In its magnetic order, a distortion strains the crystal by up to 2.9%, which is averaged out in the structure that is given."]}}